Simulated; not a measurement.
{"formula": "CsYS4", "space_group": "P4/nbm", "property": "refractive index and optical absorption", "method": {"name": "r²SCAN+rVV10 by independent particles, moved to HSE06's gap, without excitons, local fields, phonons or spin–orbit coupling", "program": "dft", "known_error": "In our tests on 54 crystals with direct gaps over 1.2 eV, it missed the refractive index measured below the gap by 3% on average, while Abbe numbers were about a quarter too high, and absorption near the edge was often only half the measured."}, "notes": ["Local fields, which are strong in a molecule or a molecular ion, would lower the index most along its bonds, and can halve the birefringence.", "The onsets share the error of HSE06's gap. In our tests on 150 semiconductors to which it gave 1 to 4 eV, HSE06 missed the measured gap by 0.3 eV on average, and was up to about 1 eV too narrow in ionic ones.", "The remaining notes are on the crystal's structure and ground state.", "The gap in r²SCAN+rVV10 is typically 20 to 30% too narrow, by our tests."], "values": {"refractive_index_at_long_wavelengths": 2.31, "electronic_permittivity": 5.35, "refractive_index_at_589_nm": 2.43, "refractive_index_at_589_nm_by_polarisation": {"across c": 2.53, "along c": 2.21}, "birefringence_at_long_wavelengths": 0.281, "birefringence_at_589_nm": 0.329, "abbe_number": null, "onset_of_direct_absorption_at_1_per_μm_eV": 3.22, "onset_above_band_gap_eV": 1.21, "onset_of_direct_absorption_at_10_per_μm_eV": 3.74, "direct_absorption_at_589_nm_per_μm": 0, "efficiency_of_an_ideal_solar_cell_0.5_μm_thick_by_direct_absorption_percent": 2.0}, "structure": {"origin_choice": 2, "cell": {"a": 5.943, "c": 8.57}, "sites": [["Cs", "2a", 0.25, 0.25, 0], ["Y", "2b", 0.25, 0.25, 0.5], ["S", "8m", 0.1248, 0.8752, 0.3119]], "relaxed_in": "r²SCAN+rVV10", "starting_structure": "a calculated one, made by putting other elements into a structure from the Materials Project or the Crystallography Open Database and relaxing it with the learned potential PET-OMat"}, "ground_state": {"method": "r²SCAN+rVV10", "program": "dft", "energy_above_hull_meV_per_atom": 2, "magnetic_order": "none"}, "notes_on_the_results": {"notes": ["Every transition is moved up by 0.64 eV, which makes the least direct gap 2.24 eV, as in HSE06. The band gap in HSE06 is 2.01 eV, and without phonons nothing is absorbed between the two.", "The transition across r²SCAN+rVV10's least direct gap, at Γ, is forbidden or nearly so: its Kane energy 2|p|²/m is under 0.01 eV. The first transition at that point whose mean Kane energy is 1 eV or more lies 2.38 eV higher.", "Direct absorption that is under 1 per μm, but can still matter in a thick piece, begins at the least direct gap of 2.24 eV.", "The polarisations' onsets lie close together: their spread, from where one reaches 1 per μm to where all do, is 0.06 eV.", "Up to 9 eV, the mean ε₂, smoothed by 0.1 eV, has peaks of 10 at 5.9 eV and 6.6 at 8.1 eV.", "The mean index rises by 0.0996 from 656 to 486 nm, for an Abbe number of 14.4, which doesn't count, since the crystal absorbs at or near those wavelengths.", "Sunlight (AM1.5G) offers 14.3 mA/cm² above the band gap of 2.01 eV, of which a film 500 nm thick on a mirror, with no reflection at its front, absorbs 1.3 by direct transitions. With only the radiative loss of a perfect absorber with that gap, a film's efficiency would be 2.0%."]}, "run_times": {"this_property": ["HSE06 single point with band energies (12 atoms, 64 k-points, bands at 1 k-point): 16 s on 16 vCPUs (Intel Xeon 6975P-C).", "r²SCAN+rVV10 single point with independent-particle optics (12 atoms, 64 k-points, 110 bands, k·p interpolation between the k-points): 42 s on 4 vCPUs (Intel Xeon).", "r²SCAN+rVV10 single point with independent-particle optics (12 atoms, 64 k-points, 1 k-point for the optics, 32 empty bands): 37 s on 4 vCPUs (Intel Xeon).", "Together these used 9.5 vCPU-minutes."]}}